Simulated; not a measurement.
{"formula": "CsNi(CN)2Br", "space_group": "I4/mmm", "property": "electric field gradients and quadrupole couplings", "method": {"name": "r²SCAN", "program": "our DFT code", "known_error": "In our tests on 74 crystals, none a known magnet or with a U, 83 quadrupole couplings lay typically 10% from the measured ones, but small ones can be far off, and in four salts with nearly degenerate d orbitals Fe's Mössbauer splittings were mostly 1.6 to 3 times too large."}, "notes": ["The gradients are for atoms at rest. Vzz is the tensor's principal value of largest size. A coupling is the size of eQVzz/h, for the isotope's tabulated quadrupole moment Q (Stone, IAEA, INDC(NDS)-0833, 2021). A site's number counts its element's sites in the structure's order.", "The gradients are those of the magnetic state, whose order, uneven filling of the orbitals or slight distortion can give a site a gradient or an asymmetry that the structure's symmetry forbids. Where it makes a site's atoms differ, the largest is given. An NQR line leaves out the hyperfine field of that order, which would split it.", "The remaining notes are on the crystal's structure and ground state.", "r²SCAN can choose the wrong magnetic order, or give one to a crystal that really has none."], "caution": "Some of these results are doubtful; see the notes after them.", "structure": {"cell": {"a": 7.124, "c": 11.552}, "sites": [["Cs", "4d", 0, 0.5, 0.25], ["Ni", "2a", 0, 0, 0], ["Ni", "2b", 0, 0, 0.5], ["C", "8h", 0.1827, 0.1827, 0], ["N", "8h", 0.2981, 0.2981, 0], ["Br", "4e", 0, 0, 0.2734]], "relaxed_in": "r²SCAN", "starting_structure": "a calculated one from the Open Quantum Materials Database"}, "values": {"sites": {"Cs": {"Vzz_1e21_V_per_m2": 7.6, "asymmetry": 0.0, "isotope": "133Cs", "quadrupole_coupling_size_MHz": 0.63, "highest_NQR_line_MHz": 0.135}, "Ni1": {"Vzz_1e21_V_per_m2": -9.18, "asymmetry": 0.0, "isotope": "61Ni", "quadrupole_coupling_size_MHz": 36.0, "highest_NQR_line_MHz": 18.0}, "Ni2": {"Vzz_1e21_V_per_m2": 5.36, "asymmetry": 0.0, "isotope": "61Ni", "quadrupole_coupling_size_MHz": 21.0, "highest_NQR_line_MHz": 10.5}, "C": {"Vzz_1e21_V_per_m2": -5.45, "asymmetry": 0.08}, "N": {"Vzz_1e21_V_per_m2": -5.64, "asymmetry": 0.18, "isotope": "14N", "quadrupole_coupling_size_MHz": 2.79, "highest_NQR_line_MHz": 2.22}, "Br": {"Vzz_1e21_V_per_m2": 18.8, "asymmetry": 0.0, "Vzz_axis": "along c (towards a neighbouring Ni)", "isotope": "79Br", "quadrupole_coupling_size_MHz": 140, "highest_NQR_line_MHz": 70.1}}}, "ground_state": {"method": "r²SCAN", "program": "our DFT code", "energy_above_hull_meV_per_atom": 161, "magnetic_order": "antiferromagnetic"}, "notes_on_the_results": {"notes": ["By Löwdin's projections, Br's p orbital along the axis of Vzz holds 1.76 electrons, and the two across it 1.84 each on average. These counts move charge from anions to cations, so they compare only between sites with like neighbours, and to about 0.03 electron. In our tests an imbalance of under 0.2 electron followed the gradient poorly.", "The gradient at Ni1 and Ni2 is less sure than the known error says. In our repeats of gradients over 0.3 × 10²¹ V/m² that passed our other checks, our DFT code's and VASP's sizes differed by over a quarter at 17 of 48 sites of Ni and 12 of 44 of Ir, against 4% of all others.", "The remaining notes are on the crystal's structure and ground state.", "Without a U, the gap in r²SCAN of a compound with moments on an open d shell can be several times too narrow."]}, "run_times": {"this_property": ["Our DFT code, r²SCAN single point with electric field gradients (28 atoms, 64 k-points, spin-polarised): 26 s on 16 vCPUs (AMD EPYC).", "Our DFT code, r²SCAN single point (28 atoms, 64 k-points, spin-polarised): 29 s on 16 vCPUs (AMD EPYC).", "Together these used 15 vCPU-minutes."]}}